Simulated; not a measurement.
{"formula": "K3Ca2H7", "space_group": "I4/mmm", "property": "spin–orbit splittings at the band edges", "method": {"name": "r²SCAN with spin–orbit coupling", "program": "dft", "known_error": "In our tests on 11 semiconductors with no atom heavier than tellurium, r²SCAN's split-off energies were typically 5% under the measured ones (in Carrier and Wei, arXiv:cond-mat/0403409), while its gaps are usually too narrow, and its spin splittings have had only one test against measurement (Sakano et al., arXiv:1205.3005)."}, "notes": ["The bands, and so the gap, were made self-consistent with spin–orbit coupling, with no atom moved.", "The crystal has an inversion, which with time reversal keeps every level twofold, so no band's spins are split.", "Coordinates of k are in the reciprocal axes of the conventional cell.", "The remaining notes are on the crystal's structure and ground state.", "The gap in r²SCAN is typically 20 to 30% too narrow, by our tests."], "structure": {"cell": {"a": 4.427, "c": 23}, "sites": [["K", "2a", 0, 0, 0], ["K", "4e", 0, 0, 0.1872], ["Ca", "4e", 0, 0, 0.4024], ["H", "2b", 0, 0, 0.5], ["H", "4e", 0, 0, 0.3036], ["H", "8g", 0, 0.5, 0.0964]], "relaxed_in": "r²SCAN", "starting_structure": "a calculated one, made by putting other elements into a structure from the Materials Project or the Crystallography Open Database and relaxing it with the learned potential PET-OMat"}, "values": {"r²SCAN_gap_without_the_coupling_eV": 3.71, "r²SCAN_gap_with_the_coupling_eV": 3.71, "valence_top_at": "near k = (0.39, 0.06, 1)", "conduction_bottom_at": "zone-boundary point k = (0.5, 0.5, 0.5)", "valence_spin_splitting_meV": 0, "valence_spin_splitting_coefficient_α_eV_Å": 0, "conduction_spin_splitting_meV": 0, "conduction_spin_splitting_coefficient_α_eV_Å": 0}, "ground_state": {"method": "r²SCAN", "program": "dft", "energy_above_hull_meV_per_atom": 32, "magnetic_order": "none"}, "notes_on_the_results": {"notes": ["Without the coupling, neither edge is a threefold level that lies clear of the other bands, so no split-off energy is given."]}, "run_times": {"this_property": ["r²SCAN+SOC single point with band energies (12 atoms, 49 k-points, with a search for the band edges over many further k-points): 13 s on 16 vCPUs (Intel Xeon)."]}}